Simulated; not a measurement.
{"formula": "Hf2CoNi", "space_group": "P4/mmm", "property": "optical response and colour of a metal", "method": {"name": "r²SCAN", "program": "dft", "known_error": "In our tests on 21 metals, its reflectance near 633 nm missed the measured one by 4 percentage points in the median, but by 19 to 28 in copper, TiN and AuAl₂, and in an earlier test by 38 in VN."}, "notes": ["The spectrum is that of independent particles, without local fields or spin–orbit coupling. The free electrons' damping isn't calculated, but taken as 0.1 eV. The transitions between bands are smeared by 0.1 eV, and their lifetimes, which would smooth peaks and dips, are left out.", "A reflectance is a flat surface's at normal incidence, and the colour is that of its mirror reflection in daylight. They and ε are means over polarisations. The film is free-standing and has that mean ε, and the sunlight is AM1.5G. The sphere is far smaller than the wavelength, and a value for a range is a mean over photon energy. The dip is the lowest clear local minimum from 390 to 750 nm, and its place is only rough.", "These are the figures of the magnetic order that is given, and can change much with that order. The plasma energy and colour can be far off if the moments are false.", "The lowest plasmon is taken as the first energy at which ε₁ rises through zero with an ε₂ under 2, or under 5 if that zero is sharp. The strongest peak of energy loss can lie far higher. Over 8 eV ε₁ often grazes zero, so the plasmon can be many eV wide, and another zero could have counted. Its energy hasn't been tested against measurement.", "The remaining notes are on the crystal's structure and ground state.", "r²SCAN puts the magnetic metals Cr, Fe and Co too low in energy beside many of their compounds, so one that has been made can seem unstable, most of all where that element is among its competing phases.", "r²SCAN can give a metal moments that are too large, or that the real one lacks, and can choose the wrong order."], "structure": {"cell": {"a": 4.48, "c": 3.16}, "sites": [["Hf", "2e", 0, 0.5, 0.5], ["Co", "1a", 0, 0, 0], ["Ni", "1c", 0.5, 0.5, 0]], "relaxed_in": "r²SCAN", "starting_structure": "a calculated one from the Alexandria database"}, "values": {"unscreened_plasma_energy_of_free_electrons_eV": 3.8, "polarisation_of_plasmon_and_onset": "along c", "lowest_plasmon_eV": 18.07, "interband_onset_eV": null, "reflectance_percent": {"450 nm": 41, "550 nm": 46, "633 nm": 48, "650 nm": 48}, "permittivity_at_633_nm": {"ε1": 1.3, "ε2": 15}, "dip_in_reflectance": {"wavelength_nm": 450, "reflectance_percent": 41}, "interband_ε2": {"0.5 eV": 83, "0.75 eV": 53, "1 eV": 31, "1.25 eV": 22, "1.5 eV": 17, "2 eV": 14, "3 eV": 14, "5 eV": 13}, "colour_CIELAB": {"L*": 73, "a*": 0, "b*": 4, "C*": 4}, "sunlight_absorbed_by_an_opaque_piece_percent": 45, "daylight_through_a_10_nm_film_percent": 31, "width_of_hyperbolic_range_eV": null, "absorption_of_a_small_sphere_in_water_um2_per_um3": {"400 to 700 nm": 16, "700 to 1350 nm": 6.8}, "mean_interband_ε2_from_800_to_2500_nm": 37}, "ground_state": {"method": "r²SCAN", "program": "dft", "energy_above_hull_meV_per_atom": 76, "magnetic_order": "antiferromagnetic"}, "notes_on_the_results": {"notes": ["The free electrons' plasma energy is 3.80 eV (3.5 across c and 4.4 along c). The plasmon is given for light polarised along c, where the crystal conducts best. That polarisation's ε₁ first rises through zero at 1.43 eV, but with an ε₂ of 17 that is too damped to count as a plasmon. The lowest zero that is sharp, or has little loss, is the plasmon at 18.07 eV.", "For light polarised along c, the ε₂ of the transitions between bands is already over 1 at 0.3 eV, the lowest energy that is looked at, so no onset is given. A clear window, in which it stays under 1 just above the plasmon, is looked for only where the plasmon lies under 5 eV.", "At 633 nm, by axis, ε is 1.8 + 15i across c and 0.15 + 14i along c. Depending on the polarisation, the reflectance runs from 46 to 49%, a contrast of 2 points by the unrounded values.", "The absorption of a small sphere of it in water has no strong, clear peak between 0.5 and 5 eV, but rises to 39 μm² per μm³ by 5 eV. The sphere's plasmon needs ε₁ near −3.5 and a small ε₂.", "From 4.52 eV to 4.99 eV, ε₁ is negative for one polarisation and positive for another, and that is the widest of several such stretches. But to count as hyperbolic it has to be larger in size than ε₂ in both, and no such range is 0.05 eV wide. Within that stretch it comes nearest at 4.68 eV, where ε is 0.79 + 12i across c and −0.39 + 12i along c.", "The order of its spins splits polarisations that the structure makes alike, so its contrast between polarisations and any hyperbolic range may owe something to that order, and aren't given as values.", "The remaining notes are on the crystal's structure and ground state.", "Another structure of this formula, one built by analogy with a form of Zr₂CoNi, in space group Amm2, lies 11 meV per atom below the crystal."]}, "run_times": {"this_property": ["r²SCAN single point with independent-particle optics (8 atoms, 1,664 k-points, 416-point k-mesh for the optics, 168 bands, k·p interpolation between the k-points, spin-polarised): 3.3 min on 16 vCPUs (Intel Xeon)."]}}